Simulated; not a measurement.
{"series": "added X (3.5 per nm², or 1/4 for each (1×1) cell of the unreconstructed face), on W(110), with half a layer of O in threefold hollows (2×1)", "what_changes": "the halogen X", "about": "These values are gathered from the members' own records, and the series may have further members that aren't given here. A pair of members is compared in the methods that have both. The methods disagree on it if two put it in opposite orders, each by more than any stated margin, and it's otherwise too close to tell if one is within that margin. Signs are counted likewise. A percentage is null where the mean size is within the margin. Agreement between methods doesn't show that they're right.", "quantities": [{"quantity": "the mean energy of 1/2 X₂(g) → X(surface), in eV", "methods_and_checks": ["r²SCAN+rVV10, on the lowest structures that a search on learned potentials and DFT's relaxations found. A mean or a change counts from the starting surface. RPBE and rev-vdW-DF2 are single points on the r²SCAN+rVV10 structures and lattice, and of those only rev-vdW-DF2 has dispersion. The cell keeps the untreated lattice, so a modified layer can be strained. Energies have no zero-point, thermal or spin–orbit terms, and none is a barrier. Against measurements, r²SCAN+rVV10 overbound atoms on metals by a mean 12% of their bonds (28% for halogens), where RPBE erred by 5%, and its shifts of levels were off by 38%. Both missed our marks."], "members": [{"member": "F", "note": "The added atoms lie on the surface, and break none of its back bonds.", "r²SCAN+rVV10": -4.08, "RPBE": -3.33, "rev-vdW-DF2": -3.76}, {"member": "Cl", "note": "The added atoms lie on the surface, and break none of its back bonds.", "r²SCAN+rVV10": -2.65, "RPBE": -1.81, "rev-vdW-DF2": -2.37}], "agreement": {"margin": 0.03, "all methods": {"on_each_member's_sign": {"agree": 2, "disagree": 0}, "on_each_pair's_order": {"agree": 1, "disagree": 0}}, "RPBE against r²SCAN+rVV10": {"on_each_member's_sign": {"agree": 2, "disagree": 0}, "on_each_pair's_order": {"agree": 1, "disagree": 0}, "mean_difference": 0.795, "mean_absolute_difference_as_percent_of_the_mean_size": 23.6, "mean_absolute_difference_in_changes_between_members_as_percent_of_their_mean_size": 6.3}, "rev-vdW-DF2 against r²SCAN+rVV10": {"on_each_member's_sign": {"agree": 2, "disagree": 0}, "on_each_pair's_order": {"agree": 1, "disagree": 0}, "mean_difference": 0.3, "mean_absolute_difference_as_percent_of_the_mean_size": 8.9, "mean_absolute_difference_in_changes_between_members_as_percent_of_their_mean_size": 2.8}}}, {"quantity": "the change of the work function, in eV", "methods_and_checks": ["r²SCAN+rVV10, on the lowest structures that a search on learned potentials and DFT's relaxations found. A mean or a change counts from the starting surface. RPBE and rev-vdW-DF2 are single points on the r²SCAN+rVV10 structures and lattice, and of those only rev-vdW-DF2 has dispersion. The cell keeps the untreated lattice, so a modified layer can be strained. Energies have no zero-point, thermal or spin–orbit terms, and none is a barrier. Against measurements, r²SCAN+rVV10 overbound atoms on metals by a mean 12% of their bonds (28% for halogens), where RPBE erred by 5%, and its shifts of levels were off by 38%. Both missed our marks."], "members": [{"member": "F", "r²SCAN+rVV10": 0.39, "RPBE": 0.34, "rev-vdW-DF2": 0.35}, {"member": "Cl", "r²SCAN+rVV10": -0.08, "RPBE": -0.07, "rev-vdW-DF2": -0.12}], "agreement": {"margin": 0.03, "all methods": {"on_each_member's_sign": {"agree": 2, "disagree": 0}, "on_each_pair's_order": {"agree": 1, "disagree": 0}}, "RPBE against r²SCAN+rVV10": {"on_each_member's_sign": {"agree": 2, "disagree": 0}, "on_each_pair's_order": {"agree": 1, "disagree": 0}, "mean_difference": -0.02, "mean_absolute_difference_as_percent_of_the_mean_size": 12.8, "mean_absolute_difference_in_changes_between_members_as_percent_of_their_mean_size": 12.8}, "rev-vdW-DF2 against r²SCAN+rVV10": {"on_each_member's_sign": {"agree": 2, "disagree": 0}, "on_each_pair's_order": {"agree": 1, "disagree": 0}, "mean_difference": -0.04, "mean_absolute_difference_as_percent_of_the_mean_size": 17.0, "mean_absolute_difference_in_changes_between_members_as_percent_of_their_mean_size": 0.0}}}, {"quantity": "the energy to take off W(g), in eV", "methods_and_checks": ["r²SCAN+rVV10. Each value is one local removal from the lowest structure that a search found, with ligands from within 5 Å. What stays behind was only relaxed, so a value is an upper bound, and can jump by several eV between members with the atom that was within reach and how well its hole heals. All the methods share those structures, so their agreement doesn't make such a jump a trend in etching. None has been checked against a measurement. RPBE and rev-vdW-DF2 are single points on the r²SCAN+rVV10 structures and lattice, and of those only rev-vdW-DF2 has dispersion. The cell keeps the untreated lattice, so a modified layer can be strained. Energies have no zero-point, thermal or spin–orbit terms, and none is a barrier."], "members": [{"member": "F", "note": "Bonds cut: 6 W–W, 1 W–O and 1 W–F.", "r²SCAN+rVV10": 9.68, "RPBE": 8.36, "rev-vdW-DF2": 9.85}, {"member": "Cl", "note": "Bonds cut: 6 W–W, 1 W–O and 1 W–Cl.", "r²SCAN+rVV10": 9.69, "RPBE": 8.51, "rev-vdW-DF2": 9.92}], "agreement": {"margin": 0.03, "all methods": {"on_each_member's_sign": {"agree": 2, "disagree": 0}, "on_each_pair's_order": {"agree": 0, "disagree": 0, "too_close_to_tell": 1}}, "RPBE against r²SCAN+rVV10": {"on_each_member's_sign": {"agree": 2, "disagree": 0}, "on_each_pair's_order": {"agree": 0, "disagree": 0, "too_close_to_tell": 1}, "mean_difference": -1.25, "mean_absolute_difference_as_percent_of_the_mean_size": 12.9, "mean_absolute_difference_in_changes_between_members_as_percent_of_their_mean_size": null}, "rev-vdW-DF2 against r²SCAN+rVV10": {"on_each_member's_sign": {"agree": 2, "disagree": 0}, "on_each_pair's_order": {"agree": 0, "disagree": 0, "too_close_to_tell": 1}, "mean_difference": 0.2, "mean_absolute_difference_as_percent_of_the_mean_size": 2.1, "mean_absolute_difference_in_changes_between_members_as_percent_of_their_mean_size": null}}}, {"quantity": "the energy to take off WO₂X₂(g), in eV", "methods_and_checks": ["r²SCAN+rVV10. Each value is one local removal from the lowest structure that a search found, with ligands from within 5 Å. What stays behind was only relaxed, so a value is an upper bound, and can jump by several eV between members with the atom that was within reach and how well its hole heals. All the methods share those structures, so their agreement doesn't make such a jump a trend in etching. None has been checked against a measurement. RPBE and rev-vdW-DF2 are single points on the r²SCAN+rVV10 structures and lattice, and of those only rev-vdW-DF2 has dispersion. The cell keeps the untreated lattice, so a modified layer can be strained. Energies have no zero-point, thermal or spin–orbit terms, and none is a barrier."], "members": [{"member": "F", "note": "Bonds cut: 6 W–W, 5 W–O and 5 W–F. It had 2 of its 4 ligands, and took 2 from other atoms.", "r²SCAN+rVV10": 8.07, "RPBE": 4.83, "rev-vdW-DF2": 6.95}, {"member": "Cl", "note": "Bonds cut: 6 W–W, 5 W–O and 5 W–Cl. It had 2 of its 4 ligands, and took 2 from other atoms.", "r²SCAN+rVV10": 8.69, "RPBE": 5.09, "rev-vdW-DF2": 7.63}], "agreement": {"margin": 0.03, "all methods": {"on_each_member's_sign": {"agree": 2, "disagree": 0}, "on_each_pair's_order": {"agree": 1, "disagree": 0}}, "RPBE against r²SCAN+rVV10": {"on_each_member's_sign": {"agree": 2, "disagree": 0}, "on_each_pair's_order": {"agree": 1, "disagree": 0}, "mean_difference": -3.42, "mean_absolute_difference_as_percent_of_the_mean_size": 40.8, "mean_absolute_difference_in_changes_between_members_as_percent_of_their_mean_size": 58.1}, "rev-vdW-DF2 against r²SCAN+rVV10": {"on_each_member's_sign": {"agree": 2, "disagree": 0}, "on_each_pair's_order": {"agree": 1, "disagree": 0}, "mean_difference": -1.09, "mean_absolute_difference_as_percent_of_the_mean_size": 13.0, "mean_absolute_difference_in_changes_between_members_as_percent_of_their_mean_size": 9.7}}}]}